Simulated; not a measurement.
{"formula": "Li4HfVO6", "space_group": "C2", "property": "effective masses", "method": {"name": "r²SCAN+U without spin–orbit coupling or phonons, as the bare bands' conductivity masses, averaged over each edge's carriers at 300 K", "program": "The DFT code and BoltzTraP2 26.3.1"}, "notes": ["A carrier's mass is the harmonic mean over directions.", "The distance to the next band is the least at one k-point, among the states within 0.1 eV of the edge.", "The moments are held in their order, which a real crystal may have lost at 300 K. Another order, even of nearly the same energy, can halve or double a heavy mass.", "Values are capped at 50 mₑ. A heavier mass is only rough, and the interpolation's noise can make it far too light.", "These masses can depend strongly on the U, and with the same U two codes differed by a quarter in one of our tests. Real carriers in such a crystal may hop as small polarons, which are left out.", "The remaining notes are on the crystal's structure and ground state.", "r²SCAN+U can choose the wrong magnetic order, or give one to a crystal that really has none.", "A U can give moments to a compound with one d electron that really has none, as it does the metal SrVO₃, and VO₂, whose ions really pair."], "caution": "Some of these results are doubtful; see the notes after them.", "values": {"electron_mass_mₑ": 11, "electron_masses_by_direction_mₑ": {"along a": 4.2, "along b": 31, "normal to the ab plane": "over 50"}, "electron_density_of_states_mass_mₑ": 13, "effective_density_of_conduction_states_at_300_K_per_cm3": 1.1e+21, "distance_to_the_next_conduction_band_of_its_spin_eV": 0.04, "hole_mass_mₑ": 35, "hole_masses_by_direction_mₑ": {"along b": 16, "at 9° from the normal to the bc plane": "over 50", "at 9° from c": "over 50"}, "hole_density_of_states_mass_mₑ": 23, "effective_density_of_valence_states_at_300_K_per_cm3": 2.8e+21, "distance_to_the_next_valence_band_of_its_spin_eV": 1.46}, "structure": {"cell": {"a": 5.14, "b": 9.017, "c": 5.086, "beta": 108.63}, "sites": [["Li", "2a", 0, 0, 0], ["Li", "2a", 0, 0.3117, 0], ["Li", "2a", 0, 0.6778, 0], ["Li", "2b", 0, 0.1572, 0.5], ["Hf", "2b", 0, 0.4979, 0.5], ["V", "2b", 0, 0.8271, 0.5], ["O", "4c", 0.227, 0.6652, 0.7391], ["O", "4c", 0.2315, 0.8307, 0.2786], ["O", "4c", 0.2407, 0.9787, 0.733]], "relaxed_in": "r²SCAN+U (U = 1 eV on V)", "starting_structure": "a calculated one from the Open Quantum Materials Database"}, "ground_state": {"method": "r²SCAN+U", "program": "dft", "energy_above_hull_meV_per_atom": 46, "magnetic_order": "antiferromagnetic", "kind_of_order_is_decided_in_this_method": false}, "notes_on_the_results": {"notes": ["Electrons: 4.21 mₑ along a, 30.7 along b and 140 normal to the ab plane, with a harmonic mean of 10.8. Their density-of-states mass, with all bands and valleys, is 12.7 mₑ. At the edge's own wavevector, the next band of its spin lies 0.21 eV higher. Among the states within 0.1 eV of the edge, that vertical distance falls to about 0.04 eV.", "Holes: 15.6 mₑ along b, 58 at 9° from the normal to the bc plane and 210 at 9° from c, with a harmonic mean of 34.9. Their density-of-states mass, with all bands and valleys, is 23.1 mₑ. At the edge's own wavevector, the next band of its spin lies 1.67 eV lower. Among the states within 0.1 eV of the edge, that vertical distance falls to about 1.46 eV.", "The gap of these bands, 1.42 eV, is well under HSE06's, 3.07, but HSE06 can overstate the gaps of such compounds, so either may be the nearer.", "The magnetic cell is twice as large as the crystal's primitive cell. That folds the bands, so the next band can be the same one, brought from another wavevector.", "The remaining notes are on the crystal's structure and ground state.", "The magnetic order is undecided, since the lowest states are too close to rank with confidence.", "The gap depends on the order: in r²SCAN+U and on the same k-points, another state, with a net moment of 1.0 μB per formula unit, has a gap that is 0.14 eV narrower."], "on_the_method": {"known_error": "We have no test on magnets or on bands as narrow as its electrons' and holes', whose masses depend strongly on the functional and the U, and whose real carriers often hop as small polarons."}}, "run_times": {"this_property": ["r²SCAN+U single point with band energies, 5 runs (24 atoms, 192 k-points, spin-polarised): from 35 s (bands at 1 k-point) to 3.2 min (bands at 320 k-points) on 16 vCPUs (Intel Xeon), summing to 7.9 min.", "BoltzTraP2, band interpolation and Boltzmann transport (24 atoms, 6 bands, 297 irreducible k-points): 4 s on 4 vCPUs (AMD EPYC).", "Together these used 2.1 vCPU-hours."]}}